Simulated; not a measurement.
{"formula": "SrCaGa4O8", "space_group": "Imm2", "property": "Raman spectrum", "method": {"name": "harmonic modes at Γ, from force constants, Born charges and Raman tensors by perturbation theory in r²SCAN, with Placzek's formula for a powder's areas at 532 nm and 300 K, off resonance", "program": "The DFT code, with our own scripts for the modes, their symmetries and their areas", "known_error": "In our tests on 40 insulators, half of 110 measured Raman lines were met within 1.4%, and nine in ten within 7%; the line of largest area was the one that is measured strongest in 8 of 10 crystals (whose spectra we took from memory), and no efficiency was set against a measured one."}, "notes": ["Strongest means of largest area. Widths aren't calculated, and a narrow line may stand taller.", "Only a few kinds of bond are examined in naming a mode's motion, so it may also stretch others.", "The remaining notes are on the crystal's structure and ground state.", "The gap in r²SCAN is typically 20 to 30% too narrow, by our tests."], "values": {"lines_allowed_by_symmetry": 39, "strongest_line_cm-1": 539, "strongest_line_percent_of_area": 42, "strongest_line_efficiency_1e-9_per_cm_per_sr": 88, "total_efficiency_1e-9_per_cm_per_sr": 210, "lines": [{"frequency_cm-1": 65, "symmetry": "B2", "area_percent_of_strongest": 1, "kinetic_energy_and_motion": "Sr 63%, O 22%"}, {"frequency_cm-1": 96, "symmetry": "B1", "area_percent_of_strongest": 2, "kinetic_energy_and_motion": "Sr 74%"}, {"frequency_cm-1": 104, "symmetry": "A1", "area_percent_of_strongest": 7, "kinetic_energy_and_motion": "Sr 82%"}, {"frequency_cm-1": 128, "symmetry": "A2", "area_percent_of_strongest": "<1", "kinetic_energy_and_motion": "Ga 84%, O 16%"}, {"frequency_cm-1": 128, "symmetry": "B1", "area_percent_of_strongest": 3, "kinetic_energy_and_motion": "O 55%, Ca 33%"}, {"frequency_cm-1": 135, "symmetry": "A1", "area_percent_of_strongest": 2, "kinetic_energy_and_motion": "O 66%, Ga 19%"}, {"frequency_cm-1": 139, "symmetry": "A2", "area_percent_of_strongest": 1, "kinetic_energy_and_motion": "Ga 87%"}, {"frequency_cm-1": 148, "symmetry": "B2", "area_percent_of_strongest": 3, "kinetic_energy_and_motion": "O 48%, Ga 31%"}, {"frequency_cm-1": 161, "symmetry": "B2", "area_percent_of_strongest": "<1", "kinetic_energy_and_motion": "O 71%, Ga 23%"}, {"frequency_cm-1": 177, "symmetry": "A2", "area_percent_of_strongest": 2, "kinetic_energy_and_motion": "Ga 73%, O 27%"}, {"frequency_cm-1": 192, "symmetry": "B1", "area_percent_of_strongest": "<1", "kinetic_energy_and_motion": "Ga 49%, O 39%"}, {"frequency_cm-1": 210, "symmetry": "A1", "area_percent_of_strongest": 5, "kinetic_energy_and_motion": "O 36%, Ca 33%, Ga 31%"}, {"frequency_cm-1": 224, "symmetry": "B2", "area_percent_of_strongest": "<1", "kinetic_energy_and_motion": "Ca 44%, Ga 38%, O 18%"}, {"frequency_cm-1": 225, "symmetry": "A2", "area_percent_of_strongest": 9, "kinetic_energy_and_motion": "O 85%, Ga 15%"}, {"frequency_cm-1": 240, "symmetry": "A1", "area_percent_of_strongest": 10, "kinetic_energy_and_motion": "O 58%, Ga 42%"}, {"frequency_cm-1": 241, "symmetry": "B1", "area_percent_of_strongest": 3, "kinetic_energy_and_motion": "O 39%, Ga 35%, Ca 26%"}, {"frequency_cm-1": 263, "symmetry": "B2", "area_percent_of_strongest": "<1", "kinetic_energy_and_motion": "Ga 57%, Ca 26%, O 18%"}, {"frequency_cm-1": 267, "symmetry": "B1", "area_percent_of_strongest": 2, "kinetic_energy_and_motion": "Ga 61%, O 31%"}, {"frequency_cm-1": 270, "symmetry": "A1", "area_percent_of_strongest": 8, "kinetic_energy_and_motion": "Ca 37%, O 33%, Ga 30%"}, {"frequency_cm-1": 294, "symmetry": "A1", "area_percent_of_strongest": 2, "kinetic_energy_and_motion": "O 52%, Ga 41%"}, {"frequency_cm-1": 319, "symmetry": "B1", "area_percent_of_strongest": 2, "kinetic_energy_and_motion": "O 53%, Ga 30%"}, {"frequency_cm-1": 341, "symmetry": "A1", "area_percent_of_strongest": 11, "kinetic_energy_and_motion": "O 82%, Ga 17%"}, {"frequency_cm-1": 350, "symmetry": "B2", "area_percent_of_strongest": "<1", "kinetic_energy_and_motion": "O 75%, Ga 16%"}, {"frequency_cm-1": 421, "symmetry": "A1", "area_percent_of_strongest": 18, "kinetic_energy_and_motion": "O 75%, Ga 25%"}, {"frequency_cm-1": 427, "symmetry": "B2", "area_percent_of_strongest": 2, "kinetic_energy_and_motion": "O 59%, Ga 41%"}, {"frequency_cm-1": 498, "symmetry": "A2", "area_percent_of_strongest": 5, "kinetic_energy_and_motion": "O 89%; stretches Ga–O"}, {"frequency_cm-1": 524, "symmetry": "B1", "area_percent_of_strongest": 7, "kinetic_energy_and_motion": "O 79%, Ga 21%; stretches Ga–O"}, {"frequency_cm-1": 539, "symmetry": "A1", "area_percent_of_strongest": 100, "kinetic_energy_and_motion": "O 95%; stretches Ga–O"}, {"frequency_cm-1": 551, "symmetry": "B2", "area_percent_of_strongest": 6, "kinetic_energy_and_motion": "O 80%, Ga 20%; stretches Ga–O"}, {"frequency_cm-1": 555, "symmetry": "A1", "area_percent_of_strongest": 10, "kinetic_energy_and_motion": "O 81%, Ga 19%; stretches Ga–O"}, {"frequency_cm-1": 572, "symmetry": "B1", "area_percent_of_strongest": "<1", "kinetic_energy_and_motion": "O 80%, Ga 20%; stretches Ga–O"}, {"frequency_cm-1": 644, "symmetry": "A2", "area_percent_of_strongest": 2, "kinetic_energy_and_motion": "O 88%; stretches Ga–O"}, {"frequency_cm-1": 648, "symmetry": "B2", "area_percent_of_strongest": 2, "kinetic_energy_and_motion": "O 89%; stretches Ga–O"}, {"frequency_cm-1": 659, "symmetry": "A2", "area_percent_of_strongest": 3, "kinetic_energy_and_motion": "O 87%; stretches Ga–O"}, {"frequency_cm-1": 669, "symmetry": "B1", "area_percent_of_strongest": 1, "kinetic_energy_and_motion": "O 93%; stretches Ga–O"}, {"frequency_cm-1": 675, "symmetry": "A1", "area_percent_of_strongest": 4, "kinetic_energy_and_motion": "O 90%; stretches Ga–O"}, {"frequency_cm-1": 697, "symmetry": "B2", "area_percent_of_strongest": "<1", "kinetic_energy_and_motion": "O 97%; stretches Ga–O"}, {"frequency_cm-1": 787, "symmetry": "B1", "area_percent_of_strongest": 2, "kinetic_energy_and_motion": "O 95%; stretches Ga–O"}, {"frequency_cm-1": 794, "symmetry": "A2", "area_percent_of_strongest": "<1", "kinetic_energy_and_motion": "O 94%; stretches Ga–O"}], "optical_modes_by_where_symmetry_allows_them": {"Raman": "8A2", "Raman and infrared": "11A1 + 10B1 + 10B2"}, "mean_electronic_permittivity": 3.27}, "structure": {"cell": {"a": 8.07, "b": 9.107, "c": 5.145}, "sites": [["Sr", "2a", 0, 0, 0], ["Ca", "2b", 0, 0.5, 0.4374], ["Ga", "8e", 0.2124, 0.333, 0.9683], ["O", "4c", 0.1871, 0, 0.5943], ["O", "4d", 0, 0.3252, 0.0955], ["O", "8e", 0.2104, 0.3398, 0.6103]], "relaxed_in": "r²SCAN", "starting_structure": "a calculated one, made by putting other elements into a structure from the Materials Project or the Crystallography Open Database and relaxing it with the learned potential PET-OMat"}, "ground_state": {"method": "r²SCAN", "program": "dft", "energy_above_hull_meV_per_atom": 12, "magnetic_order": "none"}, "notes_on_the_results": {"notes": ["In the vibration at 539 cm⁻¹, with the largest move of an atom taken as 0.1 Å, the first-order changes of length include −0.01 to +0.08 Å for Ga–O (1.84 Å long), −0.09 to −0.01 Å for Ca–O (2.37 to 2.41 Å long, and changing most at 2.41) and −0.05 to +0.01 Å for Sr–O (2.58 to 3.00 Å long, and changing most at 2.58).", "For the three strongest lines, the sites with at least 15% of the kinetic energy are: O3 (82%) in the A1 line at 539 cm⁻¹; O2 (72%) and Ga (25%) in the A1 line at 421 cm⁻¹; O2 (46%), O3 (30%) and Ga (17%) in the A1 line at 341 cm⁻¹. An element's sites are numbered in the structure's order.", "Polar modes are given at their transverse frequencies, with only the Raman area that is scattered within about 15 cm⁻¹ of those. Their longitudinal and oblique waves scatter at other frequencies, up to 825 cm⁻¹, and are left out of the lines, the total and the shares.", "A separate calculation of its harmonic spectrum, by frozen waves, found no imaginary mode at its own wavevectors."]}, "run_times": {"this_property": ["r²SCAN DFPT Γ-point phonons, permittivity and Born charges with their ground state (14 atoms, 45 k-points, further k-points of its own for the field's response): 20 s on 16 vCPUs (AMD EPYC).", "r²SCAN DFPT Raman tensors and χ⁽²⁾ with their ground state (14 atoms, 3×3×3 k-mesh, 5×5×5 k-mesh for the density and further k-points of its own for the field's response): 98 s on 16 vCPUs (Intel Xeon).", "Together these used 31 vCPU-minutes."]}}